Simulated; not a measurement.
{"material": "amorphous SiO₂/largely crystalline HfO₂ with an oxide layer of 75% Ra and 25% Y", "family": "dipole layers between amorphous silica and largely crystalline hafnia", "design": {"dopant": "Ra", "codopant": "Y", "share": 25}, "added_cations_1e14_per_cm2": {"Ra": 5.44, "Y": 1.81}, "method": "Learned potentials made this structure. NEP89 quenched the two films, and PET-MAD relaxed them, and then, with every mass set to 25 u, melted the middle of the stack at 5000 K, held it at 3200 K for 4.5 ps, cooled it to 1400 K in 9 ps and then to 100 K, and relaxed it. r²SCAN at 500 eV (PAW, Γ point, dipole correction) then relaxed it for up to 12 steps, towards 0.12 eV/Å. Atoms tagged 0 stayed where the potentials put them, and those tagged 2 moved as one body. The undoped stacks' and crystalline oxides' values were calculated beforehand in the DFT code, with the same PAW files. A threshold shift is the vacuum step of a blank, which is the same stack with a layer of HfO₂, less this stack's.", "check_against_measurements": "This method missed its check: for six elements, differences between mean shifts were 0.32 V off, where 0.25 was allowed and predicting no change gives 0.44. That supports a large change's direction, and not its size. The other quantities are unchecked. No measured shift was compared for Ra. Measured with Y alone, in other stacks: −0.14 V for 0.1 nm of its oxide, and −0.22 V for 0.7 nm (Zheng et al., IEEE Transactions on Electron Devices, 2022).", "limits": "There is no silicon channel, gate metal or fixed charge, and the layer was put at the interface by hand. The potentials have no explicit long-range electrostatics. PET-MAD's energies favour large dipoles more than r²SCAN's do, so it probably exaggerates differences between layers. The slab's free faces can set its gap. The melt's height is fixed by an assumed volume for each oxide, which the added thickness mostly repeats.", "note": "This is one small glass. Its step scatters from glass to glass by 0.6 to 1.2 V, depending on the layer, so only the mean of many is a prediction. A state's shares are as the DFT code divides it among the atoms, and another division would give other shares.", "zero_of_the_shifts": "The blank only adds HfO₂ to HfO₂, which should shift nothing, yet its vacuum step lies 0.26 ± 0.05 V from that of the stack with no layer, for an unknown cause. So the zero of these shifts is unsure by about that much, and those from the blank were mostly more negative than the measured ones.", "threshold_shift_of_all_cells_V": {"mean": -0.952, "standard_error": 0.089, "cells": 128, "mean_from_the_stack_with_no_layer": -0.687}, "r2SCAN": {"vacuum_step_hafnia_less_silica_eV": -0.414, "slab_gap_eV": 3.883, "highest_filled_state_shares": {"O": 0.94, "Si": 0.06, "Hf": 0.0, "Ra": 0.0, "Y": 0.0}, "lowest_empty_state_shares": {"O": 0.61, "Si": 0.07, "Hf": 0.15, "Ra": 0.14, "Y": 0.04}, "threshold_shift_V": -0.36, "largest_force_left_eV_per_angstrom": 0.062, "dopants": {"Ra": {"effective_coordination_number": 5.68, "oxygen_bond_angstrom": 2.804, "share_of_its_oxygens_on_Si": 0.37, "share_of_its_oxygens_on_Hf": 0.77}, "Y": {"effective_coordination_number": 4.57, "oxygen_bond_angstrom": 2.206, "share_of_its_oxygens_on_Si": 0.18, "share_of_its_oxygens_on_Hf": 0.82}}, "Si_O_Si_bridges": 42, "oxygens_on_one_Si": 11, "O_O_bonds": 0}, "structure_from_the_learned_potentials": {"cell_angstrom": [10.5, 10.5, 30.0], "elements": "O O O O O O Si O O O O Si O Si O O O O O O Si Si O O O Si O O Si Si O O Si O O O Si Si O O O Si O Si O Si O O O O O Si Si Si O O Si Si O Si O Si O Si O O O Si O O O Si O O O Hf O O O Hf Hf Hf O O O Hf Hf O O O O O O O O O O O Hf O O Hf O Hf O Hf O O Hf Hf O O Hf O O Hf Hf Hf O O O O O Hf Hf Hf O O O O O O Hf O O O Hf Hf O O Hf Hf O O Ra O Ra Ra O O O Ra O Y O O Ra Y Ra O O", "tags": "10001101011011010100010001101011110100110100101110011000110110110010001012112222121121221212222111111221211221212112211222212111121221121112221211111111111111111", "positions_angstrom": [[5.798, 1.319, 16.52], [0.661, 9.747, 8.211], [6.392, 0.08, 5.946], [7.056, 6.276, 7.836], [9.456, 1.037, 11.644], [6.632, 4.431, 9.757], [3.548, 4.322, 8.457], [1.27, 1.165, 12.882], [1.014, 5.761, 5.588], [9.456, 7.48, 14.5], [3.656, 9.104, 12.858], [2.032, 4.522, 5.887], [3.661, 6.99, 11.502], [6.652, 9.261, 9.99], [0.21, 8.219, 6.093], [8.562, 1.903, 9.39], [8.786, 9.761, 6.935], [2.574, 8.209, 9.41], [6.623, 9.384, 8.36], [3.448, 2.837, 9.105], [7.683, 5.137, 8.766], [4.713, 8.171, 11.968], [4.848, 4.446, 7.488], [6.923, 8.059, 6.01], [3.56, 4.6, 5.235], [0.166, 5.488, 9.359], [5.209, 3.953, 12.078], [0.083, 6.417, 7.999], [1.822, 9.647, 9.327], [8.781, 2.547, 7.96], [7.544, 7.98, 10.505], [3.547, 5.569, 9.468], [2.788, 8.448, 14.106], [10.149, 3.575, 16.888], [0.452, 0.403, 5.832], [1.147, 10.089, 10.75], [10.4, 6.648, 6.389], [6.131, 1.59, 6.513], [0.198, 3.971, 9.547], [9.599, 7.148, 11.958], [1.228, 3.154, 5.438], [6.442, 1.454, 17.972], [7.602, 1.926, 7.072], [0.953, 1.858, 6.399], [1.176, 6.315, 10.377], [5.069, 4.354, 5.881], [8.861, 5.894, 9.778], [5.159, 9.028, 10.63], [7.42, 2.706, 11.598], [2.431, 1.623, 7.008], [10.278, 2.245, 7.453], [0.311, 0.241, 12.025], [8.142, 1.459, 10.845], [3.51, 1.493, 8.2], [5.62, 2.829, 5.561], [5.017, 1.381, 7.666], [8.295, 6.693, 11.152], [6.621, 4.146, 11.395], [8.871, 6.285, 5.903], [2.716, 6.772, 10.177], [10.168, 9.505, 12.917], [7.275, 6.494, 6.244], [6.386, 8.622, 17.854], [10.309, 7.911, 13.227], [2.263, 4.556, 7.499], [8.531, 4.134, 7.828], [7.147, 0.154, 10.706], [10.399, 9.663, 6.765], [6.222, 5.468, 5.489], [3.064, 0.186, 9.01], [1.42, 7.663, 13.496], [7.186, 9.444, 6.825], [2.039, 4.787, 17.158], [4.066, 10.33, 24.753], [3.958, 1.758, 21.128], [9.247, 7.316, 20.183], [9.303, 2.683, 22.751], [7.563, 7.889, 24.707], [7.568, 10.332, 24.756], [5.814, 3.93, 24.335], [5.825, 2.416, 20.499], [7.565, 1.272, 23.23], [3.496, 7.273, 14.981], [1.973, 2.582, 19.154], [4.064, 2.637, 24.702], [9.291, 0.678, 20.041], [4.069, 6.517, 23.23], [9.316, 0.153, 22.942], [2.362, 9.646, 15.092], [4.063, 5.08, 24.761], [7.565, 6.658, 21.068], [2.309, 2.676, 22.75], [0.569, 5.076, 24.765], [9.311, 7.93, 22.75], [5.818, 0.154, 22.938], [6.771, 6.915, 15.711], [9.561, 5.284, 19.405], [7.544, 1.305, 21.071], [3.743, 5.216, 18.19], [9.357, 7.582, 18.152], [2.216, 5.22, 19.651], [5.818, 9.182, 24.328], [5.811, 2.68, 22.747], [5.113, 7.495, 16.616], [7.564, 5.081, 24.765], [9.23, 3.898, 20.932], [0.442, 6.97, 21.078], [0.559, 2.634, 24.706], [9.313, 3.931, 24.34], [8.237, 9.239, 17.723], [5.817, 5.401, 22.946], [0.668, 3.932, 21.166], [7.566, 6.52, 23.235], [4.266, 6.606, 21.14], [4.498, 4.072, 20.041], [2.319, 9.179, 24.328], [0.569, 6.514, 23.233], [4.069, 0.41, 15.887], [0.056, 10.481, 18.463], [2.325, 7.926, 22.743], [7.558, 2.638, 24.708], [4.073, 7.887, 24.701], [9.317, 5.404, 22.953], [5.905, 5.582, 20.543], [4.065, 1.268, 23.228], [2.582, 3.466, 20.841], [2.793, 9.428, 19.887], [8.546, 9.241, 19.98], [0.558, 0.859, 20.966], [0.574, 7.885, 24.7], [3.446, 7.187, 18.078], [2.317, 5.398, 22.943], [9.316, 9.183, 24.333], [5.451, 0.895, 19.144], [7.155, 4.028, 20.877], [0.567, 10.326, 24.759], [0.608, 4.034, 18.496], [1.857, 0.476, 19.206], [2.74, 0.558, 17.366], [2.314, 0.15, 22.939], [0.564, 1.266, 23.232], [2.315, 3.93, 24.336], [3.716, 1.792, 14.566], [5.818, 7.929, 22.743], [0.333, 1.209, 15.648], [5.973, 7.82, 12.856], [5.546, 9.174, 20.364], [3.853, 4.63, 14.233], [5.798, 6.065, 18.689], [6.544, 2.974, 18.523], [9.545, 2.639, 19.467], [7.747, 4.791, 17.033], [7.45, 5.516, 11.902], [2.406, 7.398, 20.391], [4.741, 5.34, 16.452], [5.209, 9.238, 15.501], [3.756, 1.375, 12.04], [7.326, 8.5, 14.502], [0.97, 7.324, 16.548], [8.593, 9.712, 15.875], [7.907, 0.728, 18.207]]}, "structure_after_r2SCAN": {"cell_angstrom": [10.5, 10.5, 30.0], "elements": "O O O O O O Si O O O O Si O Si O O O O O O Si Si O O O Si O O Si Si O O Si O O O Si Si O O O Si O Si O Si O O O O O Si Si Si O O Si Si O Si O Si O Si O O O Si O O O Si O O O Hf O O O Hf Hf Hf O O O Hf Hf O O O O O O O O O O O Hf O O Hf O Hf O Hf O O Hf Hf O O Hf O O Hf Hf Hf O O O O O Hf Hf Hf O O O O O O Hf O O O Hf Hf O O Hf Hf O O Ra O Ra Ra O O O Ra O Y O O Ra Y Ra O O", "tags": "10001101011011010100010001101011110100110100101110011000110110110010001012112222121121221212222111111221211221212112211222212111121221121112221211111111111111111", "positions_angstrom": [[5.575, 1.544, 16.54], [0.661, 9.747, 8.211], [6.392, 0.08, 5.946], [7.056, 6.276, 7.836], [9.431, 1.114, 11.61], [6.621, 4.453, 9.751], [3.548, 4.322, 8.457], [1.214, 1.225, 12.861], [1.014, 5.761, 5.588], [9.358, 7.619, 14.449], [3.582, 9.194, 12.799], [2.032, 4.522, 5.887], [3.661, 7.026, 11.496], [6.632, 9.277, 9.996], [0.21, 8.219, 6.093], [8.523, 1.936, 9.385], [8.786, 9.761, 6.935], [2.533, 8.216, 9.412], [6.623, 9.384, 8.36], [3.448, 2.837, 9.105], [7.683, 5.137, 8.766], [4.664, 8.258, 11.96], [4.848, 4.446, 7.488], [6.923, 8.059, 6.01], [3.56, 4.6, 5.235], [0.154, 5.501, 9.372], [5.155, 4.024, 12.064], [0.083, 6.417, 7.999], [1.811, 9.668, 9.345], [8.781, 2.547, 7.96], [7.534, 7.988, 10.461], [3.534, 5.58, 9.456], [2.714, 8.567, 14.077], [9.987, 3.716, 16.866], [0.452, 0.403, 5.832], [1.127, 10.149, 10.732], [10.4, 6.648, 6.389], [6.131, 1.59, 6.513], [0.226, 3.981, 9.523], [9.598, 7.171, 11.919], [1.228, 3.154, 5.438], [6.216, 1.708, 17.987], [7.602, 1.926, 7.072], [0.953, 1.858, 6.399], [1.18, 6.3, 10.388], [5.069, 4.354, 5.881], [8.865, 5.891, 9.775], [5.124, 9.066, 10.586], [7.367, 2.739, 11.594], [2.431, 1.623, 7.008], [10.278, 2.245, 7.453], [0.274, 0.304, 12.002], [8.1, 1.499, 10.843], [3.51, 1.493, 8.2], [5.62, 2.829, 5.561], [5.017, 1.381, 7.666], [8.279, 6.716, 11.147], [6.572, 4.186, 11.399], [8.871, 6.285, 5.903], [2.715, 6.788, 10.187], [10.094, 9.571, 12.84], [7.275, 6.494, 6.244], [6.259, 8.899, 17.814], [10.25, 7.994, 13.192], [2.263, 4.556, 7.499], [8.531, 4.134, 7.828], [7.134, 0.172, 10.694], [10.399, 9.663, 6.765], [6.222, 5.468, 5.489], [3.064, 0.186, 9.01], [1.356, 7.757, 13.453], [7.186, 9.444, 6.825], [1.829, 5.095, 17.13], [3.839, 10.668, 24.742], [3.73, 2.076, 21.133], [9.039, 7.593, 20.139], [9.075, 3.021, 22.741], [7.335, 8.228, 24.697], [7.341, 10.67, 24.745], [5.586, 4.269, 24.325], [5.602, 2.708, 20.486], [7.338, 1.61, 23.22], [3.441, 7.402, 14.928], [1.754, 2.858, 19.134], [3.837, 2.975, 24.692], [9.072, 0.964, 20.049], [3.841, 6.855, 23.219], [9.088, 0.491, 22.931], [2.237, 9.754, 15.05], [3.836, 5.418, 24.75], [7.349, 6.973, 21.048], [2.081, 3.015, 22.74], [0.341, 5.415, 24.755], [9.083, 8.269, 22.739], [5.59, 0.492, 22.928], [6.658, 7.125, 15.722], [9.333, 5.555, 19.353], [7.326, 1.61, 21.075], [3.551, 5.476, 18.14], [9.251, 7.897, 18.142], [2.025, 5.503, 19.638], [5.591, 9.52, 24.317], [5.584, 3.018, 22.737], [4.998, 7.702, 16.606], [7.336, 5.42, 24.754], [9.003, 4.198, 20.889], [0.223, 7.288, 21.061], [0.331, 2.973, 24.695], [9.085, 4.27, 24.329], [8.099, 9.531, 17.713], [5.59, 5.739, 22.935], [0.445, 4.24, 21.16], [7.338, 6.858, 23.225], [4.051, 6.931, 21.128], [4.296, 4.376, 20.038], [2.092, 9.517, 24.318], [0.342, 6.852, 23.222], [3.89, 0.595, 15.878], [-0.181, 10.771, 18.447], [2.097, 8.264, 22.733], [7.331, 2.976, 24.698], [3.845, 8.226, 24.69], [9.09, 5.743, 22.943], [5.686, 5.884, 20.523], [3.838, 1.606, 23.217], [2.35, 3.769, 20.809], [2.564, 9.708, 19.818], [8.346, 9.52, 19.964], [0.342, 1.154, 20.956], [0.347, 8.223, 24.689], [3.284, 7.441, 17.998], [2.09, 5.737, 22.932], [9.089, 9.521, 24.323], [5.208, 1.179, 19.155], [6.933, 4.334, 20.884], [0.339, 10.664, 24.748], [0.394, 4.289, 18.436], [1.63, 0.754, 19.145], [2.471, 0.838, 17.292], [2.086, 0.489, 22.929], [0.337, 1.605, 23.222], [2.087, 4.268, 24.325], [3.604, 1.91, 14.516], [5.591, 8.267, 22.733], [0.166, 1.294, 15.609], [5.958, 7.969, 12.816], [5.41, 9.437, 20.338], [3.627, 4.75, 14.261], [5.62, 6.383, 18.68], [6.334, 3.236, 18.526], [9.324, 2.918, 19.474], [7.548, 5.01, 17.024], [7.44, 5.537, 11.89], [2.196, 7.679, 20.336], [4.619, 5.49, 16.465], [5.061, 9.437, 15.48], [3.672, 1.474, 11.995], [7.257, 8.661, 14.507], [0.831, 7.596, 16.505], [8.497, 9.919, 15.845], [7.684, 0.993, 18.208]]}, "run_times": ["melt and quench of 2 cells with the learned potential PET-MAD, 64 runs (161 atoms): 4,298 to 8,013 s each on 4 vCPUs (AMD EPYC).", "r²SCAN relaxation, 128 runs (161 atoms): 317 to 2,439 s each on 16 vCPUs (AMD EPYC, Intel Xeon).", "HSE06 single point, 4 runs (161 atoms): 705 to 939 s each on 16 vCPUs (AMD EPYC, Intel Xeon)."]}